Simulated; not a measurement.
{"formula": "CoMoO3(SeO3)·H2O", "space_group": "P-1", "property": "orbital make-up of the electronic states", "method": {"name": "r²SCAN+U (U = 2.3 eV on Co and 2.7 eV on Mo), with Löwdin's projections of the states", "program": "our DFT code", "known_error": "In our tests on eleven compounds of Cr to Ni, VASP's U, which acts on other orbitals than our DFT code's, gave the d states 1 to 9 points more of the valence edge, in one made the lowest empty state another band's, and moved the d states' centre up by up to 0.4 eV and the anion's p down by up to 0.6 in the five where those were compared, while another choice of orbitals often changes a share by 10 to 60% of itself."}, "notes": ["Our DFT code projects the states on free atoms' orbitals, made orthogonal by Löwdin's method, and our own script averages over energy, so counts and shares are approximate.", "A shell's centre is the mean energy of the middle 80% of its filled states, over all its element's atoms, and its marks are the means around their 10% and 90% points. Its count includes its share of the bonds, so a formally empty shell has one too.", "What a shell has below the lowest energy that is counted, as in the 2s bands of N, O and F, is left out, so its count can be short.", "Energies are from the valence-band top, and states are counted down to −12 eV. A shell may have gaps between its marks, so its centre is a mean and needn't be a level. Weight in a distant band can pull a mark far out, and the centre too.", "The U lowers the filled states of the shell that it acts on and raises the empty ones, so these figures depend on its size.", "The shares of the highest filled and the lowest empty state are means over any states that are degenerate with them. Those within 0.3 eV can differ, since a flatter band nearby can outweigh that state.", "The rest of the states lies in shells that aren't named, such as most elements' outer s, or in no orbital, as between the atoms. Most metals' empty p shells aren't projected on, so their neighbours' counts and shares take in part of that weight.", "These states are calculated without spin–orbit coupling, which would split Se 4p.", "The remaining notes are on the crystal's structure and ground state.", "In our tests on oxides, the gap in r²SCAN with a U missed measured ones by 0.5 eV on average, and was about as often too wide as too narrow.", "r²SCAN+U can choose the wrong magnetic order, or give one to a crystal that really has none."], "caution": "The crystal's structure or ground state is in some doubt; see the notes after the results.", "structure": {"cell": {"a": 4.973, "b": 6.623, "c": 8.876, "alpha": 91.04, "beta": 97.75, "gamma": 110.07}, "sites": [["Co", "1a", 0, 0, 0], ["Co", "1h", 0.5, 0.5, 0.5], ["Mo", "2i", 0.2056, 0.9052, 0.6056], ["H", "2i", 0.384, 0.3644, 0.1366], ["H", "2i", 0.4624, 0.7411, 0.9809], ["Se", "2i", 0.1405, 0.6885, 0.2415], ["O", "2i", 0.1459, 0.9583, 0.7864], ["O", "2i", 0.1636, 0.1897, 0.5104], ["O", "2i", 0.2152, 0.7838, 0.0735], ["O", "2i", 0.2688, 0.6619, 0.6048], ["O", "2i", 0.3341, 0.5261, 0.2776], ["O", "2i", 0.3572, 0.2559, 0.0541], ["O", "2i", 0.3677, 0.9145, 0.3712]], "relaxed_in": "r²SCAN+U (U = 2.3 eV on Co and 2.7 eV on Mo)", "starting_structure": "a calculated one from the Materials Project"}, "values": {"filled_shells": {"Co 3d": {"electrons_per_atom": 7.1, "centre_eV": -2.22, "lower_mark_eV": -5.1, "upper_mark_eV": -0.2}, "Mo 4d": {"electrons_per_atom": 3.3, "centre_eV": -4.67, "lower_mark_eV": -6.3, "upper_mark_eV": -2.6}, "H 1s": {"electrons_per_atom": 0.4, "centre_eV": -7.5, "lower_mark_eV": -8.5, "upper_mark_eV": -4.0}, "Se 4p": {"electrons_per_atom": 2.1, "centre_eV": -5.05, "lower_mark_eV": -7.1, "upper_mark_eV": -1.5}, "O 2p": {"electrons_per_atom": 4.9, "centre_eV": -3.28, "lower_mark_eV": -6.6, "upper_mark_eV": -1.1}}, "shares_within_0.3_eV_of_the_valence_band_top_percent": {"Co 3d": 70, "O 2p": 25, "Mo 4d": 1, "Se 4p": 1, "the rest": 2}, "shares_within_0.3_eV_of_the_conduction_band_bottom_percent": {"Mo 4d": 59, "O 2p": 29, "Co 3d": 4, "Se 4p": 3, "the rest": 6}, "shares_of_the_highest_filled_state_percent": {"Co 3d": 75, "O 2p": 23, "Mo 4d": 1, "the rest": 1}, "shares_of_the_lowest_empty_state_percent": {"Mo 4d": 64, "O 2p": 26, "Se 4p": 4, "Co 3d": 1, "the rest": 6}}, "ground_state": {"method": "r²SCAN+U", "program": "our DFT code", "energy_above_hull_meV_per_atom": 0, "magnetic_order": "antiferromagnetic"}, "notes_on_the_results": {"notes": ["The remaining notes are on the crystal's structure and ground state.", "The electrons with a U may settle in several states, and this is the lowest that a search found in this cell."]}, "run_times": {"this_property": ["Our DFT code, r²SCAN+U single point with density of states (48 atoms, 45 k-points, 396-point k-mesh for the density of states, spin-polarised): 8.1 min on 16 vCPUs (AMD EPYC)."]}}